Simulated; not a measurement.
{"formula": "K3LiP2O7", "space_group": "C222_1", "property": "Seebeck coefficient against doping and temperature", "of": {"carriers": "holes"}, "method": {"name": "Boltzmann equation at a constant relaxation time, on r²SCAN's bands with spin–orbit coupling", "program": "The DFT code and BoltzTraP2 26.3.1", "known_error": "In our only tests with gaps over 1 eV in r²SCAN, on three oxides and TiCoSb, whose gaps reach 2.2 eV, it fell short of all 14 measured coefficients, typically by a third. Our checks add no k-points between the lines that a note describes, so a value can occasionally be off by several times what they show, above all where many bands cross near an edge, as in a supercell."}, "notes": ["Each mass is that of one parabolic band with as many holes and the same conductivity or Seebeck coefficient.", "The values without an axis are for grains of all orientations side by side.", "While one sign of carrier conducts, the coefficient depends on how the relaxation time changes with energy, and not on its length. The second set of values has scattering in proportion to the density of states, which in doped crystals missed measurements by more, nearly always falling short, and sometimes had the wrong sign.", "Doping only moves the Fermi level in the static crystal's bands, which is crude at 10²¹ per cm³. Phonon drag and polarons are left out, and whether the crystal can be so doped or so heated isn't calculated.", "The remaining notes are on the crystal's structure and ground state.", "The gap in r²SCAN is typically 20 to 30% too narrow, by our tests."], "caution": "Some of these results are doubtful; see the notes after them.", "values": {"net_doping_per_cm3": [1e+18, 1e+19, 1e+20, 1e+21], "seebeck_coefficient_microvolt_per_K": {"300 K": [770, 572, 374, 176], "600 K": [822, 624, 426, 226], "900 K": [851, 652, 454, 255]}, "seebeck_coefficient_with_scattering_by_density_of_states_microvolt_per_K": {"300 K": [737, 539, 341, 148], "600 K": [803, 605, 406, 208], "900 K": [841, 643, 444, 246]}, "seebeck_coefficient_by_axis_microvolt_per_K": {"a": {"300 K": [762, 564, 366, 168], "600 K": [815, 616, 418, 219], "900 K": [848, 650, 451, 252]}, "b": {"300 K": [743, 545, 346, 145], "600 K": [801, 603, 404, 206], "900 K": [839, 641, 442, 244]}, "c": {"300 K": [780, 581, 383, null], "600 K": [null, null, null, null], "900 K": [null, null, null, null]}}, "conductivity_over_relaxation_time_1e18_per_ohm_m_s": {"300 K": [0.002, 0.02, 0.2, 1.8], "600 K": [0.0011, 0.011, 0.11, 1.0], "900 K": [0.00075, 0.0075, 0.074, 0.7]}, "conductivity_over_relaxation_time_by_axis_1e18_per_ohm_m_s": {"a": {"300 K": [0.001, 0.01, 0.099, 0.86], "600 K": [0.00052, 0.0052, 0.052, 0.47], "900 K": [0.00034, 0.0034, 0.034, 0.31]}, "b": {"300 K": [0.0011, 0.011, 0.11, 0.9], "600 K": [0.0005, 0.005, 0.049, 0.44], "900 K": [0.00031, 0.0031, 0.03, 0.28]}, "c": {"300 K": [0.004, 0.04, 0.39, null], "600 K": [null, null, null, null], "900 K": [null, null, null, null]}}, "fermi_level_below_the_valence_band_top_eV": {"300 K": [-0.18, -0.12, -0.06, 0.0], "600 K": [-0.42, -0.3, -0.18, -0.06], "900 K": [-0.67, -0.49, -0.31, -0.13]}, "conductivity_mass_in_electron_masses": {"300 K": [14, 14, 14, 16], "600 K": [25, 25, 25, 27], "900 K": [38, 38, 38, 40]}, "seebeck_mass_in_electron_masses": {"300 K": [8.5, 8.5, 8.5, 7.8], "600 K": [6.4, 6.4, 6.4, 6.0], "900 K": [5.3, 5.3, 5.3, 5.1]}, "highest_power_factor_over_relaxation_time_1e10_W_per_m_K2_s": {"300 K": 5.6, "600 K": 5.3, "900 K": 4.5}, "doping_at_that_power_factor_per_cm3": {"300 K": 9e+20, "600 K": 1e+21, "900 K": 1e+21}, "seebeck_coefficient_at_that_power_factor_microvolt_per_K": {"300 K": 189, "600 K": 226, "900 K": 255}, "gap_of_these_bands_eV": 5.79}, "structure": {"cell": {"a": 6.051, "b": 9.304, "c": 13.319}, "sites": [["K", "4a", 0.1345, 0, 0], ["K", "8c", 0.1201, 0.3437, 0.1234], ["Li", "4b", 0, 0.9892, 0.25], ["P", "8c", 0.134, 0.3078, 0.8447], ["O", "4b", 0, 0.6223, 0.25], ["O", "8c", 0.0192, 0.3235, 0.5659], ["O", "8c", 0.1577, 0.1001, 0.3523], ["O", "8c", 0.1865, 0.1521, 0.8187]], "relaxed_in": "r²SCAN", "starting_structure": "a calculated one from the Materials Project"}, "ground_state": {"method": "r²SCAN", "program": "dft", "energy_above_hull_meV_per_atom": 0, "magnetic_order": "none"}, "notes_on_the_results": {"notes": ["The holes are so heavy that they may hop rather than move in bands, which the calculation assumes.", "The bands have a gap of 5.79 eV, against a gap of 5.79 eV without spin–orbit coupling.", "The sums count the calculated bands' states within 1.2 eV of the band edges, with BoltzTraP2's limit on the Fermi function's argument (fd._FD_XMAX) set to 60. For the second set, our script finds the mean squared velocity at each energy in bins of 0.005 meV, on up to eight randomly shifted k-meshes.", "BoltzTraP2 interpolated the bands from 405 k-points that symmetry leaves distinct, and misses further points near the edges by about 1 meV. The crystal's lattice planes lie up to 13.3 Å apart, so each k-point near a band edge was put on a line of 16 across the zone, at right angles to those planes. As a check, the sums were repeated with lines of half as many, and with a Fourier series that is smoother from one line to the next, each time with other random shifts. That changes the given tables of Seebeck coefficients and conductivities by 5% or less, with a coefficient's size taken as at least 86 μV/K and at most 500. Any that it changes by over 5%, or doesn't give, is null, as is an axis's coefficient wherever its conductivity is. So is any mass or power factor that rests on one, or itself changes by over 10%, or whose best doping isn't settled.", "The highest power factor is sought among the dopings of 10¹⁷ to 10²¹ per cm³ that give the coefficient the carriers' own sign, and leave the Fermi level within 0.5 eV of the gap. At 600 and 900 K it is still rising at one of those limits."]}, "run_times": {"this_property": ["r²SCAN+SOC single point with band energies, 3 runs (26 atoms, 24 k-points): from 41 s (bands at 27 k-points) to 72 s (bands at 65 k-points) on 16 vCPUs, summing to 2.7 min.", "r²SCAN+SOC single point with band energies, 2 runs (26 atoms, 24 k-points): 5.1 min (bands at 153 k-points) and 8.8 min (bands at 152 k-points) on 16 vCPUs (Intel Xeon).", "BoltzTraP2, band interpolation and Boltzmann transport, 3 runs (26 atoms, 28 bands): from 32 s (217 irreducible k-points) to 39 s (405 irreducible k-points) on 4 vCPUs (AMD EPYC), summing to 1.8 min.", "Together these used 4.5 vCPU-hours."]}}